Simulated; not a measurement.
{"material": "amorphous SiO₂/largely crystalline HfO₂ with an oxide layer of 75% Sc and 25% V", "family": "dipole layers between amorphous silica and largely crystalline hafnia", "design": {"dopant": "V", "codopant": "Sc", "share": 75}, "added_cations_1e14_per_cm2": {"Sc": 5.44, "V": 1.81}, "method": "Learned potentials made this structure. NEP89 quenched the two films, and PET-MAD relaxed them, and then, with every mass set to 25 u, melted the middle of the stack at 5000 K, held it at 3200 K for 4.5 ps, cooled it to 1400 K in 9 ps and then to 100 K, and relaxed it. r²SCAN at 500 eV (PAW, Γ point, dipole correction) then relaxed it for up to 12 steps, towards 0.12 eV/Å. Atoms tagged 0 stayed where the potentials put them, and those tagged 2 moved as one body. The undoped stacks' and crystalline oxides' values were calculated beforehand in the DFT code, with the same PAW files. A threshold shift is the vacuum step of a blank, which is the same stack with a layer of HfO₂, less this stack's.", "check_against_measurements": "This method missed its check: for six elements, differences between mean shifts were 0.32 V off, where 0.25 was allowed and predicting no change gives 0.44. That supports a large change's direction, and not its size. The other quantities are unchecked. Measured with Sc alone, in other stacks: −0.05 V for a whole film of its oxide, with fixed charge taken out (Adachi et al., ECS Transactions 11(4), 157, 2007). No measured shift was compared for V.", "limits": "There is no silicon channel, gate metal or fixed charge, and the layer was put at the interface by hand. The potentials have no explicit long-range electrostatics. PET-MAD's energies favour large dipoles more than r²SCAN's do, so it probably exaggerates differences between layers. The slab's free faces can set its gap. The melt's height is fixed by an assumed volume for each oxide, which the added thickness mostly repeats.", "note": "This is one small glass. Its step scatters from glass to glass by 0.6 to 1.2 V, depending on the layer, so only the mean of many is a prediction. A state's shares are as the DFT code divides it among the atoms, and another division would give other shares.", "zero_of_the_shifts": "The blank only adds HfO₂ to HfO₂, which should shift nothing, yet its vacuum step lies 0.26 ± 0.05 V from that of the stack with no layer, for an unknown cause. So the zero of these shifts is unsure by about that much, and those from the blank were mostly more negative than the measured ones. This layer's mean shift is negative from the blank and positive from the stack with no layer, so the calculation doesn't show which way it moves a threshold.", "threshold_shift_of_all_cells_V": {"mean": -0.195, "standard_error": 0.083, "cells": 126, "mean_from_the_stack_with_no_layer": 0.074}, "r2SCAN": {"vacuum_step_hafnia_less_silica_eV": -1.209, "slab_gap_eV": 2.664, "highest_filled_state_shares": {"O": 0.95, "Si": 0.02, "Hf": 0.02, "Sc": 0.01, "V": 0.0}, "lowest_empty_state_shares": {"O": 0.26, "Si": 0.0, "Hf": 0.01, "Sc": 0.05, "V": 0.68}, "threshold_shift_V": -0.086, "largest_force_left_eV_per_angstrom": 0.12, "dopants": {"Sc": {"effective_coordination_number": 4.53, "oxygen_bond_angstrom": 2.053, "share_of_its_oxygens_on_Si": 0.55, "share_of_its_oxygens_on_Hf": 0.25}, "V": {"effective_coordination_number": 3.91, "oxygen_bond_angstrom": 1.704, "share_of_its_oxygens_on_Si": 0.25, "share_of_its_oxygens_on_Hf": 0.38}}, "Si_O_Si_bridges": 42, "oxygens_on_one_Si": 12, "O_O_bonds": 0}, "structure_from_the_learned_potentials": {"cell_angstrom": [10.5, 10.5, 29.0], "elements": "O O Si O O O O Si O O O Si O O O Si O Si Si O O O O O O O Si O Si Si O O O Si O O Si O Si O Si O O O O Si O O Si O Si O O O O Si O O Si O O Si Si O O Si Si O Si Si O O O O Hf O O O O O O O O O Hf Hf O Hf Hf O O Hf O Hf O O O Hf O Hf Hf O O O O O O Hf Hf O O O Hf Hf O O Hf O Hf O O Hf O O O Hf O O O O Hf Hf O Hf O O O Hf O O O O Hf Hf O O Sc Sc O O O O V O O O O Sc V O O Sc Sc Sc O O", "tags": "1000100110000110010010110010011010101111100110011111001110000100111100112212111222122212111221121121212122212211121212112222122111122211211121211111111111111111111111", "positions_angstrom": [[6.362, 9.101, 9.866], [10.329, 9.98, 5.423], [3.38, 1.358, 6.126], [6.757, 5.049, 8.32], [0.938, 9.404, 9.768], [6.169, 8.656, 5.623], [4.841, 9.188, 7.805], [2.292, 9.183, 10.569], [1.55, 0.6, 15.118], [3.032, 5.545, 5.198], [8.821, 7.913, 5.499], [7.364, 7.682, 6.166], [7.902, 3.769, 6.351], [4.255, 10.061, 14.456], [3.081, 1.92, 10.157], [0.332, 0.782, 6.242], [10.494, 8.426, 7.532], [4.255, 2.075, 9.063], [10.331, 9.633, 8.621], [9.469, 2.91, 8.347], [9.064, 4.78, 10.21], [4.723, 3.605, 8.947], [4.582, 6.164, 9.92], [5.436, 0.974, 9.299], [10.488, 4.592, 6.643], [1.016, 7.548, 5.232], [10.089, 3.71, 9.644], [3.54, 8.05, 5.86], [9.413, 3.357, 6.787], [3.728, 6.611, 11.303], [0.016, 1.9, 13.577], [0.295, 0.471, 7.845], [10.495, 2.744, 10.905], [10.304, 8.426, 5.901], [2.445, 7.613, 10.872], [1.853, 0.997, 5.806], [8.026, 10.1, 13.617], [10.096, 7.084, 19.942], [2.944, 1.366, 11.637], [8.287, 5.881, 12.488], [0.525, 2.883, 12.441], [9.912, 2.078, 5.919], [6.963, 6.157, 5.863], [6.538, 4.813, 10.814], [0.892, 4.543, 9.116], [3.625, 4.202, 5.964], [1.872, 6.428, 7.364], [3.189, 5.232, 11.924], [7.679, 8.366, 9.278], [3.706, 9.682, 10.008], [5.584, 4.911, 9.5], [9.261, 10.286, 12.632], [3.558, 1.579, 7.733], [3.666, 2.724, 5.275], [2.066, 10.417, 11.779], [5.112, 9.873, 9.234], [1.358, 8.623, 13.964], [4.324, 0.111, 5.659], [2.386, 6.914, 5.88], [5.187, 4.408, 6.332], [7.48, 7.823, 7.766], [5.199, 0.479, 13.498], [4.714, 9.126, 6.204], [2.556, 3.998, 7.188], [7.991, 0.748, 14.853], [7.94, 5.661, 10.952], [8.476, 7.904, 15.637], [10.252, 2.907, 16.277], [6.7, 4.818, 6.709], [1.29, 4.928, 7.6], [7.952, 7.112, 10.23], [8.86, 9.5, 9.262], [6.454, 5.682, 23.738], [1.204, 8.436, 21.977], [3.109, 3.364, 18.466], [1.196, 5.708, 21.786], [7.019, 8.04, 16.323], [2.142, 1.868, 17.198], [8.19, 4.635, 18.142], [4.708, 8.438, 21.965], [4.707, 0.463, 21.78], [6.455, 0.432, 23.733], [6.521, 7.059, 19.874], [2.952, 5.684, 23.731], [9.957, 9.556, 22.274], [8.203, 1.719, 23.37], [2.977, 4.535, 20.14], [8.203, 6.968, 23.367], [1.271, 0.594, 19.73], [3.016, 9.757, 20.122], [1.249, 4.334, 18.189], [4.704, 1.721, 23.364], [4.703, 3.187, 21.975], [4.713, 0.686, 19.608], [6.46, 4.558, 20.114], [9.954, 8.121, 23.802], [4.745, 7.511, 18.183], [8.194, 0.706, 19.643], [6.452, 8.123, 23.789], [4.75, 6.018, 19.66], [4.704, 6.973, 23.359], [8.171, 2.127, 18.218], [6.452, 2.873, 23.799], [4.345, 7.495, 12.525], [1.2, 3.184, 21.974], [9.951, 5.679, 23.738], [8.21, 8.433, 21.977], [9.972, 8.579, 18.488], [9.949, 4.303, 22.267], [9.951, 2.871, 23.795], [2.893, 7.014, 19.835], [9.94, 4.537, 20.084], [8.268, 5.936, 19.702], [2.951, 4.304, 22.267], [9.968, 9.861, 20.158], [2.958, 8.123, 23.788], [2.94, 8.465, 18.398], [9.958, 0.431, 23.746], [9.796, 3.4, 18.269], [1.169, 7.223, 17.883], [2.952, 2.872, 23.794], [2.957, 9.556, 22.263], [8.21, 0.457, 21.789], [4.705, 5.708, 21.782], [8.242, 9.826, 18.238], [1.202, 1.72, 23.366], [2.959, 0.432, 23.731], [9.798, 8.632, 16.36], [2.774, 8.644, 16.239], [6.349, 9.814, 19.966], [6.459, 3.287, 18.457], [6.454, 4.304, 22.269], [8.201, 3.18, 21.975], [1.201, 6.97, 23.366], [6.426, 1.831, 19.932], [2.892, 1.84, 19.8], [8.202, 5.707, 21.785], [1.201, 5.858, 19.623], [4.696, 4.651, 18.162], [2.366, 6.358, 14.748], [1.2, 0.461, 21.785], [1.235, 9.814, 18.202], [6.461, 9.556, 22.264], [6.636, 8.402, 18.296], [4.384, 1.035, 12.225], [9.265, 6.468, 15.306], [0.992, 7.564, 15.751], [3.306, 8.111, 14.114], [6.533, 10.255, 12.97], [4.302, 10.076, 17.9], [6.769, 3.072, 16.335], [2.159, 2.543, 12.424], [1.238, 2.229, 15.728], [7.911, 3.441, 13.968], [10.24, 1.839, 19.484], [8.366, 7.32, 18.255], [8.249, 8.627, 14.21], [2.369, 4.801, 13.6], [7.145, 2.308, 14.929], [0.414, 4.416, 13.032], [2.276, 3.35, 15.057], [9.126, 5.04, 13.932], [0.547, 10.365, 13.392], [3.266, 0.074, 16.22], [4.758, 2.142, 18.084], [5.544, 1.846, 14.327]]}, "structure_after_r2SCAN": {"cell_angstrom": [10.5, 10.5, 29.0], "elements": "O O Si O O O O Si O O O Si O O O Si O Si Si O O O O O O O Si O Si Si O O O Si O O Si O Si O Si O O O O Si O O Si O Si O O O O Si O O Si O O Si Si O O Si Si O Si Si O O O O Hf O O O O O O O O O Hf Hf O Hf Hf O O Hf O Hf O O O Hf O Hf Hf O O O O O O Hf Hf O O O Hf Hf O O Hf O Hf O O Hf O O O Hf O O O O Hf Hf O Hf O O O Hf O O O O Hf Hf O O Sc Sc O O O O V O O O O Sc V O O Sc Sc Sc O O", "tags": "1000100110000110010010110010011010101111100110011111001110000100111100112212111222122212111221121121212122212211121212112222122111122211211121211111111111111111111111", "positions_angstrom": [[6.388, 9.04, 9.878], [10.329, 9.98, 5.423], [3.38, 1.358, 6.126], [6.757, 5.049, 8.32], [0.989, 9.391, 9.726], [6.169, 8.656, 5.623], [4.841, 9.188, 7.805], [2.33, 9.095, 10.53], [1.803, 0.322, 15.118], [3.032, 5.545, 5.198], [8.821, 7.913, 5.499], [7.364, 7.682, 6.166], [7.902, 3.769, 6.351], [4.416, 9.678, 14.586], [3.276, 1.795, 10.269], [0.332, 0.782, 6.242], [10.494, 8.426, 7.532], [4.311, 2.044, 9.058], [10.331, 9.633, 8.621], [9.469, 2.91, 8.347], [9.081, 4.648, 10.32], [4.723, 3.605, 8.947], [4.57, 6.132, 9.85], [5.5, 0.933, 9.24], [10.488, 4.592, 6.643], [1.016, 7.548, 5.232], [10.127, 3.66, 9.648], [3.54, 8.05, 5.86], [9.413, 3.357, 6.787], [3.697, 6.491, 11.236], [0.026, 1.454, 13.283], [0.295, 0.471, 7.845], [10.63, 2.607, 10.785], [10.304, 8.426, 5.901], [2.444, 7.522, 10.811], [1.853, 0.997, 5.806], [8.168, 9.67, 13.706], [10.545, 6.359, 20.162], [3.087, 1.147, 11.714], [8.277, 5.78, 12.528], [0.586, 2.578, 12.348], [9.912, 2.078, 5.919], [6.963, 6.157, 5.863], [6.532, 4.8, 10.809], [0.878, 4.565, 9.114], [3.625, 4.202, 5.964], [1.872, 6.428, 7.364], [3.139, 5.097, 11.805], [7.71, 8.314, 9.293], [3.762, 9.616, 10.025], [5.594, 4.897, 9.49], [9.384, 9.68, 12.684], [3.558, 1.579, 7.733], [3.666, 2.724, 5.275], [2.143, 10.239, 11.802], [5.156, 9.833, 9.236], [1.548, 8.331, 14.144], [4.324, 0.111, 5.659], [2.386, 6.914, 5.88], [5.187, 4.408, 6.332], [7.48, 7.823, 7.766], [5.333, 0.124, 13.631], [4.714, 9.126, 6.204], [2.556, 3.998, 7.188], [8.256, 0.422, 14.832], [7.959, 5.6, 10.979], [8.772, 7.452, 15.812], [10.67, 2.262, 16.531], [6.7, 4.818, 6.709], [1.29, 4.928, 7.6], [8.01, 7.035, 10.214], [8.878, 9.465, 9.286], [6.906, 4.93, 23.969], [1.656, 7.684, 22.208], [3.592, 2.687, 18.7], [1.647, 4.956, 22.017], [7.373, 7.406, 16.597], [2.791, 1.387, 17.204], [8.658, 3.934, 18.38], [5.159, 7.686, 22.197], [5.158, -0.29, 22.012], [6.906, -0.32, 23.964], [6.959, 6.324, 20.117], [3.403, 4.931, 23.963], [10.408, 8.804, 22.506], [8.654, 0.967, 23.601], [3.441, 3.836, 20.382], [8.654, 6.216, 23.599], [1.708, -0.148, 19.976], [3.432, 9.015, 20.33], [1.704, 3.627, 18.429], [5.156, 0.968, 23.595], [5.154, 2.434, 22.206], [5.14, -0.039, 19.825], [6.92, 3.827, 20.358], [10.405, 7.368, 24.033], [5.168, 6.862, 18.431], [8.666, 0.02, 19.878], [6.903, 7.371, 24.02], [5.167, 5.332, 19.898], [5.155, 6.22, 23.59], [8.616, 1.424, 18.429], [6.903, 2.121, 24.03], [4.387, 7.313, 12.449], [1.651, 2.431, 22.206], [10.402, 4.926, 23.969], [8.661, 7.68, 22.208], [10.398, 7.867, 18.697], [10.401, 3.55, 22.499], [10.402, 2.119, 24.026], [3.297, 6.314, 19.994], [10.389, 3.805, 20.326], [8.716, 5.218, 19.938], [3.402, 3.552, 22.499], [10.446, 9.104, 20.382], [3.409, 7.37, 24.02], [3.348, 7.781, 18.535], [10.409, -0.322, 23.978], [10.239, 2.685, 18.517], [1.549, 6.592, 18.039], [3.403, 2.12, 24.026], [3.408, 8.803, 22.495], [8.661, -0.295, 22.021], [5.156, 4.956, 22.013], [8.664, 9.125, 18.513], [1.654, 0.967, 23.598], [3.41, -0.321, 23.962], [10.111, 8.089, 16.574], [3.095, 8.037, 16.352], [6.721, 9.072, 20.188], [6.926, 2.578, 18.713], [6.905, 3.552, 22.5], [8.652, 2.427, 22.206], [1.652, 6.218, 23.597], [6.897, 1.087, 20.176], [3.289, 1.12, 19.968], [8.653, 4.955, 22.017], [1.638, 5.146, 19.851], [5.157, 3.989, 18.398], [2.532, 5.972, 14.662], [1.651, -0.291, 22.017], [1.669, 9.21, 18.34], [6.912, 8.803, 22.495], [7.075, 7.691, 18.573], [4.472, 0.746, 12.403], [9.554, 6.075, 15.305], [1.277, 7.075, 15.848], [3.465, 7.754, 14.142], [6.654, 9.853, 13.103], [4.589, 9.469, 18.057], [7.133, 2.472, 16.563], [2.252, 2.334, 12.452], [1.697, 1.845, 15.906], [8.03, 3.185, 14.122], [10.665, 1.103, 19.729], [8.805, 6.612, 18.486], [8.369, 8.3, 14.504], [2.454, 4.438, 13.49], [7.379, 1.931, 15.036], [0.448, 4.075, 13.024], [2.434, 3.086, 15.078], [9.191, 4.795, 13.853], [0.659, 10.026, 13.441], [3.477, -0.511, 16.424], [5.234, 1.465, 18.39], [5.77, 1.452, 14.481]]}, "run_times": ["melt and quench of 2 cells with the learned potential PET-MAD, 64 runs (166 atoms): 2,687 to 6,491 s each on 4 vCPUs (AMD EPYC, Intel Xeon).", "r²SCAN relaxation, 128 runs (166 atoms): 112 to 1,077 s each on 16 vCPUs (AMD EPYC, Intel Xeon).", "HSE06 single point, 4 runs (166 atoms): 555 to 1,062 s each on 16 vCPUs (AMD EPYC, Intel Xeon)."]}